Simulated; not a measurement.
{"formula": "Rh2Zn3", "space_group": "P4/m", "property": "orbital make-up of the electronic states", "method": {"name": "r²SCAN, with Löwdin's projections of the states", "program": "our DFT code", "known_error": "In our tests on 61 crystals, our DFT code and VASP agreed within 0.05 eV on a centre and 1 point on a share nine times in ten, but another choice of orbitals often changes a share by 10 to 60% of itself, and typically moves a centre by 0.1 eV, or by 0.3 for an early metal's d and 0.7 for a metal's p."}, "notes": ["Our DFT code projects the states on free atoms' orbitals, made orthogonal by Löwdin's method, and our own script averages over energy, so counts and shares are approximate.", "A shell's centre is the mean energy of the middle 80% of its filled states, over all its element's atoms, and its marks are the means around their 10% and 90% points. Its count includes its share of the bonds, so a formally empty shell has one too.", "In our tests against measurement (in arXiv:1505.05245 and arXiv:2007.11150), r²SCAN put the d states of Zn and Cd 1.6 to 3.2 eV too high.", "Energies are from the Fermi level, and states are counted down to −12 eV, or −17 for Zn 3d. A shell may have gaps between its marks, so its centre is a mean and needn't be a level. Weight in a distant band can pull a mark far out, and the centre too.", "Densities of states are of both spins, and are converged to about 5%, except beside narrow peaks and in dips. Those at the Fermi level are averaged over about 0.1 eV, so beside a steep edge they take in its tail."], "caution": "Some of these results are doubtful; see the notes after them.", "values": {"filled_shells": {"Rh 4d": {"electrons_per_atom": 8.8, "centre_eV": -2.19, "lower_mark_eV": -4.9, "upper_mark_eV": -0.8}, "Zn 3d": {"electrons_per_atom": 10.0, "centre_eV": -7.15, "lower_mark_eV": -7.8, "upper_mark_eV": -6.4}}, "states_at_the_fermi_level_per_eV_per_atom": 0.22, "mean_states_per_eV_per_atom_in_ranges_from_the_fermi_level": {"−1.5 to 0 eV": 0.91, "−0.3 to 0 eV": 0.3, "0 to 0.3 eV": 0.2, "0 to 1.5 eV": 0.31}, "shares_at_the_fermi_level_percent": {"Rh 4d": 58, "Zn 3d": 2, "the rest": 40}, "states_at_the_fermi_level_per_eV_per_atom_of_its_element": {"Rh 4d": 0.32, "Zn 3d": 0.009}}, "structure": {"cell": {"a": 6.556, "c": 3.132}, "sites": [["Rh", "4j", 0.1991, 0.3786, 0], ["Zn", "1a", 0, 0, 0], ["Zn", "1d", 0.5, 0.5, 0.5], ["Zn", "4k", 0.1012, 0.6801, 0.5]], "relaxed_in": "r²SCAN", "starting_structure": "a calculated one from the Alexandria database"}, "ground_state": {"method": "r²SCAN", "program": "our DFT code", "energy_above_hull_meV_per_atom": 8, "magnetic_order": "none"}, "notes_on_the_results": {"notes": ["Within 1.5 eV of the Fermi level the density of states, per eV and atom and averaged over about 0.1 eV, is highest (1.43) at −0.85 eV. Within 1.5 eV of the Fermi level it is lowest (0.19) at +0.30 eV.", "The rest of the states lies in shells that aren't named, such as most elements' outer s, or in no orbital, as between the atoms. At the Fermi level it is so large that the named shells are a poor description. Most metals' empty p shells aren't projected on, so their neighbours' counts and shares take in part of that weight."]}, "run_times": {"this_property": ["Our DFT code, r²SCAN single point with density of states (10 atoms, 396 k-points, 2,100-point k-mesh for the density of states): 21 s on 16 vCPUs (AMD EPYC)."]}}